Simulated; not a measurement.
{"formula": "Sr2MgS3", "space_group": "Pnma", "property": "a calculation that gave no result", "of": {"calculation": "a search for hops in a learned potential", "settings": {"ion": "S", "by": "interstitial"}}, "method": {"name": "a search for hops in a learned potential, for the crystal as relaxed in r²SCAN", "program": "UPET 0.3.1, and the DFT code"}, "notes": ["The remaining notes are on the crystal's structure and ground state.", "The gap in r²SCAN is typically 20 to 30% too narrow, by our tests."], "structure": {"cell": {"a": 8.663, "b": 4.122, "c": 16.564}, "sites": [["Sr", "4c", 0.0934, 0.25, 0.2178], ["Sr", "4c", 0.2161, 0.25, 0.9516], ["Mg", "4c", 0.1081, 0.25, 0.6247], ["S", "4c", 0.0357, 0.25, 0.4031], ["S", "4c", 0.1648, 0.25, 0.7695], ["S", "4c", 0.3679, 0.25, 0.5723]], "relaxed_in": "r²SCAN", "starting_structure": "a calculated one from the Open Quantum Materials Database"}, "ground_state": {"method": "r²SCAN", "program": "dft", "energy_above_hull_meV_per_atom": 58, "magnetic_order": "none"}, "notes_on_the_results": {"notes": ["No barrier is given for interstitial S, since the learned potential PET-MAD lets the extra S bond to another, as a neutral atom would and an ion wouldn't, so it may have missed the ion's own hops. So DFT had no sound path to calculate. The search ran in the learned potential PET-MAD, in a supercell of 96 atoms that repeats every 12.0 Å, with the crystal's lattice held. The interstitial and its saddles were then relaxed again in a cell of 288 atoms (17.3 Å), whose energies are given. The potential has no notion of charge. The interstitial can rest in several forms. Form A is a pair of S atoms 2.10 Å apart that share one S1 site. Form B, which is 0.08 eV higher, is a pair of S atoms 2.11 Å apart that share one S3 site. Form C, which is 0.12 eV higher, is a pair of S atoms 2.10 Å apart that share one S2 site. Form D, which is 0.33 eV higher, is a pair of S atoms 2.10 Å apart that share one S3 site. Form E, which is 0.23 eV higher, is a pair of S atoms 2.12 Å apart that share one S2 site. Form F is 0.46 eV higher and G is 0.56 eV higher. Energies are counted from the interstitial's lowest form. The interstitial's lowest hops are one from form A to form A, in which 3 atoms move together, by 1.21, 0.85 and 0.85 Å, with its saddle at 0.11 eV; one from form C to form E, in which the interstitial only turns in place, 2 atoms moving by 1.19 and 0.80 Å, at 0.32 eV; one from form A to form C, in which 3 atoms move together, by 1.94, 1.33 and 0.89 Å, at 0.38 eV; one from form B to form B, in which 3 atoms move together, by 2.01, 1.07 and 1.07 Å, at 0.46 eV; one from form C to form C, in which 3 atoms move together, by 3.24, 1.22 and 1.22 Å, at 0.47 eV. Of 80 candidate hops, 51 were followed to a saddle, and 33 of those proved to be several hops in a row. The search dropped 13 of the 80 beforehand, for lying over about 5 eV halfway or for sliding to another resting place. As the potential relaxes them, without DFT, the hops that it followed to a saddle cross the crystal along b at 0.38 eV, which fails a check and may be far off. That figure doesn't count as a value. Every barrier, place, length and energy here, but the perfect crystal's, comes from structures that the learned potential relaxed and DFT didn't. The potential's own figures are also in doubt, since the interstitial's forms shift against each other by 0.16 eV between supercells of 96 and 288 atoms. Within one search, any second potential only recalculates the energies, with no atom moved, and its figures aren't given here."]}, "run_times": {"this_calculation": ["The learned potential PET-MAD, relaxations and nudged elastic bands for an interstitial's hops, then single points of the smaller cell in PET-OMat (97 atoms, at least 51 paths, minima and saddles relaxed again with 289 atoms): 2.0 h on 16 vCPUs (Intel Xeon)."]}}